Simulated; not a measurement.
{"formula": "Na2PuBr5", "space_group": "Cmcm", "property": "magnetic ground state among collinear orders", "method": {"name": "r²SCAN+U (U = 1 eV on Pu)", "program": "dft", "known_error": "Our tests don't give its error for the magnetic order of a compound of Np or Pu, and it can choose the wrong order, or give one to a crystal that really has none."}, "notes": ["The moments are spins alone, and a site's is that within a sphere whose radius is about 0.4 of its atom's shortest bond.", "The values with spin–orbit coupling rest on a further run, with no atom moved and the spins started along c. All the others leave it out. A small change in an actinide's spin doesn't show that the coupling matters little.", "The moments on plutonium are the spins alone, without the orbital moment, which opposes the spin and is usually as large or larger. The real moments on plutonium, and their order, may be quite different, or they may vanish. With five 5f electrons plutonium's real moment is about 1 μB at most, and with six it is zero, so a larger spin here doesn't mean a larger real moment."], "caution": "Some of these results are doubtful; see the notes after them.", "structure": {"cell": {"a": 5.762, "b": 14.187, "c": 14.379}, "sites": [["Na", "8f", 0, 0.1502, 0.0548], ["Pu", "4c", 0, 0.8066, 0.25], ["Br", "4c", 0, 0.2594, 0.25], ["Br", "8f", 0, 0.0467, 0.6193], ["Br", "8f", 0, 0.3151, 0.5859]], "relaxed_in": "r²SCAN+U (U = 1 eV on Pu)", "starting_structure": "a calculated one from the Alexandria database"}, "values": {"magnetic_order": "ferromagnetic", "kind_of_order_is_decided_in_this_method": false, "net_moment_μB_per_formula_unit": 5.0, "magnetisation_T": 0.2, "site_moments_μB": {"Pu": 4.79}, "with_spin_orbit": {"sizes_of_spin_moments_μB": {"Pu": 4.62}, "net_spin_moment_μB_per_formula_unit": 4.86}, "without_it_on_the_same_k_points": {"sizes_of_spin_moments_μB": {"Pu": 4.79}, "net_spin_moment_μB_per_formula_unit": 5.0}, "list_of_orders": [{"order": "spins opposed in none of the Pu–Pu pairs at 5.76 Å, all at 7.66 Å and none at 7.91 Å", "energy_meV_per_magnetic_atom": -0.1}, {"order": "spins opposed in none of the Pu–Pu pairs at 5.76 Å, none at 7.66 Å and half at 7.91 Å", "energy_meV_per_magnetic_atom": -0.1}, {"order": "spins opposed in none of the Pu–Pu pairs at 5.76 Å, all at 7.66 Å and half at 7.91 Å", "energy_meV_per_magnetic_atom": -0.1}, {"order": "spins opposed in none of the Pu–Pu pairs at 5.76 Å, none at 7.66 Å and all at 7.91 Å", "energy_meV_per_magnetic_atom": -0.1}, {"order": "parallel spins", "energy_meV_per_magnetic_atom": 0}, {"order": "spins opposed in all of the Pu–Pu pairs at 5.76 Å, half at 7.66 Å and half at 7.91 Å", "energy_meV_per_magnetic_atom": 0.8}]}, "ground_state": {"method": "r²SCAN+U", "program": "dft", "energy_above_hull_meV_per_atom": 43}, "notes_on_the_results": {"notes": ["By their coarse meshes of k-points, the list's energies can be several meV off.", "The lowest orders that were compared lie within 1 meV per magnetic atom of each other, so in this method the crystal would order only below about 10 K, if at all, unless other pairs of spins couple more strongly.", "The magnetic order is undecided, since the lowest states are too close to rank with confidence. One of them has opposed spins and no net moment, and the values are for another. The pairs that Br bridges at over 140° are Pu–Br–Pu at 5.76 Å (154°).", "No state is clearly lower than this one, of those found from seven collinear starts. The list's distances and energies, per Pu, are from rougher runs with fewer k-points, on the structure relaxed from parallel spins. With the two compared states relaxed and with the full k-points, the lowest of them lies 0.1 meV per Pu below this state, which is too little to count. In the rougher runs, an opposed order at +0.8 meV per Pu has a gap in r²SCAN+U that is 0.10 eV wider than parallel spins'. The list leaves out further states, from +0.1 up.", "The electrons with a U may settle in several states, and this is the lowest that a search found in this cell."]}}